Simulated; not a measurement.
{"formula": "LuPd2Si", "space_group": "Pnma", "property": "electric field gradients and quadrupole couplings", "method": {"name": "r²SCAN", "program": "our DFT code", "known_error": "In our tests on 74 crystals, 83 quadrupole couplings of various elements lay typically 10% from the measured ones, and within 25% four times in five, though small ones can be far off."}, "notes": ["The gradients are for atoms at rest. Vzz is the tensor's principal value of largest size. A coupling is the size of eQVzz/h, for the isotope's tabulated quadrupole moment Q (Stone, IAEA, INDC(NDS)-0833, 2021).", "Spin–orbit coupling is left out, which can move the gradients at and beside Lu. In our tests it moved some heavy elements' by next to nothing, and Bi's in Bi₂Se₃ by over half.", "The gradient at Pd is what is left of large parts that cancel. In our repeats of gradients over 0.3 × 10²¹ V/m² that passed our other checks, our DFT code's and VASP's sizes differed by over a quarter at 3 of 36 sites of Pd and 12 of 55 of Pt."], "caution": "Some of these results are doubtful; see the notes after them.", "structure": {"cell": {"a": 7.158, "b": 6.956, "c": 5.424}, "sites": [["Lu", "4c", 0.0261, 0.25, 0.1393], ["Pd", "8d", 0.1795, 0.0518, 0.5939], ["Si", "4c", 0.3784, 0.25, 0.862]], "relaxed_in": "r²SCAN", "starting_structure": "a calculated one from the Materials Project"}, "values": {"sites": {"Lu": {"Vzz_1e21_V_per_m2": -9.05, "asymmetry": 0.84, "Vzz_axis": "at 78° to its shortest bond (to Si)", "isotope": "175Lu", "quadrupole_coupling_size_MHz": 764, "highest_NQR_line_MHz": 151}, "Pd": {"Vzz_1e21_V_per_m2": -5.5, "asymmetry": 0.66, "isotope": "105Pd", "quadrupole_coupling_size_MHz": 87.8, "highest_NQR_line_MHz": 24.6}, "Si": {"Vzz_1e21_V_per_m2": 1.8, "asymmetry": 0.55}}}, "ground_state": {"method": "r²SCAN", "program": "our DFT code", "energy_above_hull_meV_per_atom": 0, "magnetic_order": "none"}, "notes_on_the_results": {"notes": ["At Pd and Si, a coarser mesh of k-points may change the gradient by up to a quarter, or by 0.04 × 10²¹ V/m² where it is small.", "Where the asymmetry is near 1, Vzz's sign and axis say little."]}, "run_times": {"this_property": ["Our DFT code, r²SCAN single point with electric field gradients, 2 runs (16 atoms): 19 s (350 k-points) and 35 s (756 k-points) on 16 vCPUs (AMD EPYC)."]}}